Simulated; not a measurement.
{"formula": "Cs2NaGdAt6", "space_group": "Fm-3m", "property": "refractive index and optical absorption", "method": {"name": "r²SCAN+rVV10 by independent particles, moved to HSE06's gap, without excitons, local fields, phonons or spin–orbit coupling", "program": "dft", "known_error": "We have no test on magnets, and in our tests on 54 other crystals with direct gaps over 1.2 eV, it missed the refractive index measured below the gap by 3% on average."}, "notes": ["In a magnet one shift for all transitions is crude, and those within an ion's own shell, which colour many such crystals, are missing. If p, d or f levels of At form a band edge, spin–orbit coupling mixes them, which can brighten a weak or forbidden transition, though not one that parity forbids. r²SCAN+rVV10 misplaces the f levels of Gd, so the transitions from or to them are unreliable.", "Spin–orbit coupling, which is left out, narrows the band gap by an estimated 0.64 eV, and may move the onsets by as much. A solar cell's efficiency could be far from this one.", "The onsets rest on HSE06's gap, which is too narrow in such halides, and leave out excitons, which lower a real edge and so take back part of that error. In our tests on five, that gap lay from 1.5 eV under the measured edge of absorption to 0.3 above it.", "The remaining notes are on the crystal's structure and ground state.", "Nearly all the compounds of At from which the hull is built are copies of like elements' compounds, so a missing competing phase is likelier than usual.", "Spin–orbit coupling, left out unless a result names it, is strong in At. In our r²SCAN tests it raised four astatides' formation energies by 0.2 eV per At atom, lowered KAtF₄'s by as much, and narrowed the astatides' gaps by up to 0.9 eV.", "The gap in r²SCAN+rVV10 is typically 20 to 30% too narrow, by our tests.", "With spin–orbit coupling a gap in r²SCAN+rVV10 is usually too narrow, so it needn't be nearer the real one than the gap without.", "r²SCAN+rVV10 can choose the wrong magnetic order, or give one to a crystal that really has none."], "caution": "The crystal's structure or ground state is in some doubt; see the notes after the results.", "structure": {"cell": {"a": 12.475}, "sites": [["Cs", "8c", 0.25, 0.25, 0.25], ["Na", "4a", 0, 0, 0], ["Gd", "4b", 0.5, 0.5, 0.5], ["At", "24e", 0.2512, 0, 0]], "relaxed_in": "r²SCAN+rVV10", "starting_structure": "a guess, made by putting other elements into another crystal's structure, with its cell estimated from like compounds, by learned potentials and a fit to DFT's volumes"}, "values": {"refractive_index_at_long_wavelengths": 1.95, "electronic_permittivity": 3.79, "refractive_index_at_589_nm": 2.01, "abbe_number": 19, "onset_of_direct_absorption_at_1_per_μm_eV": 3.53, "onset_above_band_gap_eV": 0.08, "onset_of_direct_absorption_at_10_per_μm_eV": 4.5, "direct_absorption_at_589_nm_per_μm": 0, "efficiency_of_an_ideal_solar_cell_0.5_μm_thick_by_direct_absorption_percent": 1.1}, "ground_state": {"method": "r²SCAN+rVV10", "program": "dft", "energy_above_hull_meV_per_atom": 24, "magnetic_order": "ferromagnetic", "kind_of_order_is_decided_in_this_method": false}, "notes_on_the_results": {"notes": ["Every transition is moved up by 1.21 eV, which makes the least direct gap 3.46 eV, as in HSE06. That is also its band gap.", "The transition across r²SCAN+rVV10's least direct gap, at Γ, is forbidden or nearly so: its Kane energy 2|p|²/m is under 0.01 eV. The first transition at that point whose mean Kane energy is 1 eV or more lies 0.95 eV higher.", "Up to 10 eV, the mean ε₂, smoothed by 0.1 eV, has peaks of 3.0 at 4.7 eV, 4.3 at 5.5 eV, 6.1 at 7.2 eV and 5.8 at 8.2 eV.", "The remaining notes are on the crystal's structure and ground state.", "The magnetic order is undecided, since the lowest states are too close to rank with confidence. The spins lie 8.8 Å or more apart and hardly couple, so they would be paramagnetic at all but the lowest temperatures."]}, "run_times": {"this_property": ["HSE06 single point with band energies (10 atoms, 16 k-points, bands at 2 k-points, spin-polarised): 56 s on 16 vCPUs (Intel Xeon).", "r²SCAN+rVV10 single point with independent-particle optics, 2 runs (10 atoms, 108 k-points, spin-polarised): 3.9 min (1 k-point for the optics, 37 empty bands) and 26 min (91 empty bands, k·p interpolation between the k-points) on 4 vCPUs (Intel Xeon).", "Together these used 2.2 vCPU-hours."]}}